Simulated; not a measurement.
{"formula": "La4CuNiO8", "space_group": "C2/m", "property": "altermagnetism and spin splitting", "method": {"name": "r²SCAN+U (U = 3 eV on Cu and 2.4 eV on Ni)", "program": "dft", "known_error": "Its classing of a given order agreed with a second analysis for all 137 antiferromagnets in our tests, so it is as sure as the calculated order and structure."}, "notes": ["In the calculated order, spins are opposed in all of the Cu–Ni pairs at 3.84 Å and in all of the Cu–Cu pairs at 3.85 Å. The real crystal's pattern can be another.", "The remaining notes are on the crystal's structure and ground state.", "In our tests on ten oxides and oxychlorides of divalent Cu, the gap in r²SCAN with a U missed measured ones by 0.4 eV on average, and was from 1.0 too narrow to 0.4 too wide.", "r²SCAN+U can choose the wrong magnetic order, or give one to a crystal that really has none.", "Where Cu is beyond divalent, the gap and the moments can be false: r²SCAN with a U gave both to LaCuO₃, whose films are paramagnetic metals (Wang et al., arXiv:2504.07369, 2025)."], "structure": {"cell": {"a": 13.375, "b": 3.851, "c": 7.687, "beta": 106.27}, "sites": [["La", "4i", 0.3591, 0, 0.6819], ["La", "4i", 0.3662, 0, 0.1879], ["Cu", "2a", 0, 0, 0], ["Ni", "2c", 0, 0, 0.5], ["O", "2b", 0, 0.5, 0], ["O", "2d", 0, 0.5, 0.5], ["O", "4i", 0.0075, 0, 0.7577], ["O", "4i", 0.1737, 0, 0.5742], ["O", "4i", 0.1886, 0, 0.1172]], "relaxed_in": "r²SCAN+U (U = 3 eV on Cu and 2.4 eV on Ni)", "starting_structure": "a calculated one from the Alexandria database"}, "values": {"is_altermagnet": false, "largest_spin_moment_within_a_sphere_μB": 1.58}, "ground_state": {"method": "r²SCAN+U", "program": "dft", "energy_above_hull_meV_per_atom": 21, "magnetic_order": "antiferromagnetic"}, "notes_on_the_results": {"notes": ["It isn't an altermagnet, since a translation takes one spin's atoms to the other's, which makes the two spins' bands the same at every k-point. None of the orders that were searched is one."]}}